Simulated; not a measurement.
{"formula": "LaPd9Zn3", "space_group": "C2/m", "property": "optical response and colour of a metal", "method": {"name": "r²SCAN", "program": "dft", "known_error": "In our tests on 21 metals, its reflectance near 633 nm missed the measured one by 4 percentage points in the median, but by 19 to 28 in copper, TiN and AuAl₂, and in an earlier test by 38 in VN."}, "notes": ["The spectrum is that of independent particles, without local fields or spin–orbit coupling. The free electrons' damping isn't calculated, but taken as 0.1 eV. The transitions between bands are smeared by 0.1 eV, and their lifetimes, which would smooth peaks and dips, are left out.", "A reflectance is a flat surface's at normal incidence, and the colour is that of its mirror reflection in daylight. They and ε are means over polarisations. The film is free-standing and has that mean ε, and the sunlight is AM1.5G. The sphere is far smaller than the wavelength, and a value for a range is a mean over photon energy.", "r²SCAN misplaces the f levels of La, so the transitions from or to them are unreliable.", "The lowest plasmon is taken as the first energy at which ε₁ rises through zero with an ε₂ under 2, or under 5 if that zero is sharp."], "structure": {"cell": {"a": 5.198, "b": 12.827, "c": 6.643, "beta": 110.12}, "sites": [["La", "2a", 0, 0, 0], ["Pd", "2c", 0, 0, 0.5], ["Pd", "8j", 0.1012, 0.387, 0.2207], ["Pd", "8j", 0.155, 0.1773, 0.3396], ["Zn", "2d", 0, 0.5, 0.5], ["Zn", "4e", 0.25, 0.25, 0]], "relaxed_in": "r²SCAN", "starting_structure": "a calculated one from the Alexandria database"}, "values": {"unscreened_plasma_energy_of_free_electrons_eV": 3.84, "least_unscreened_plasma_energy_over_polarisations_eV": 3.42, "polarisation_of_plasmon_and_onset": "in the direction in which the crystal conducts best", "lowest_plasmon_eV": null, "interband_onset_eV": null, "reflectance_percent": {"450 nm": 53, "550 nm": 53, "633 nm": 55, "650 nm": 56}, "permittivity_at_633_nm": {"ε1": -2.3, "ε2": 19}, "interband_ε2": {"0.5 eV": 76, "0.75 eV": 45, "1 eV": 31, "1.25 eV": 26, "1.5 eV": 25, "2 eV": 18, "3 eV": 14, "5 eV": 5.7}, "plasmonic_quality_−ε1/ε2_at_633_nm": 0.13, "colour_CIELAB": {"L*": 78, "a*": 1, "b*": 0, "C*": 1}, "sunlight_absorbed_by_an_opaque_piece_percent": 40, "daylight_through_a_10_nm_film_percent": 25, "width_of_hyperbolic_range_eV": 0.0, "absorption_of_a_small_sphere_in_water_um2_per_um3": {"400 to 700 nm": 16, "700 to 1350 nm": 5.6}, "mean_interband_ε2_from_800_to_2500_nm": 37}, "ground_state": {"method": "r²SCAN", "program": "dft", "energy_above_hull_meV_per_atom": 42, "magnetic_order": "none"}, "notes_on_the_results": {"notes": ["The free electrons' plasma energy is 3.84 eV (4.3 nearly perpendicular to the bc plane, 3.8 at 7° from c and 3.4 along b). The plasmon is given for light polarised in the direction in which the crystal conducts best. That polarisation's ε₁ first rises through zero at 1.47 eV, but with an ε₂ of 20 that is too damped to count as a plasmon. That polarisation has no plasmon up to 24 eV.", "For light polarised in the direction in which the crystal conducts best, the ε₂ of the transitions between bands is already over 1 at 0.3 eV, the lowest energy that is looked at, so no onset is given.", "At 633 nm, by axis, ε is −4.5 + 20i along b, −4.2 + 20i at 36° from c and 1.6 + 16i at 16° from a. Depending on the polarisation, the reflectance runs from 49 to 58%, a contrast of 9 points.", "The absorption of a small sphere of it in water has no strong, clear peak between 0.5 and 5 eV, but rises to 94 μm² per μm³ by 5 eV. The sphere's plasmon needs ε₁ near −3.5 and a small ε₂.", "From 1.43 eV to 2.98 eV, ε₁ is negative for one polarisation and positive for another, and that is the widest of several such stretches. But to count as hyperbolic it has to be larger in size than ε₂ in both, and no such range is 0.05 eV wide. Within that stretch it comes nearest at 2.20 eV, where ε is −3.6 + 18i along b and 3.0 + 17i at 25° from a."]}, "run_times": {"this_property": ["r²SCAN single point with independent-particle optics (13 atoms, 320 k-points, 226 bands, k·p interpolation between the k-points): 2.0 min on 16 vCPUs (AMD EPYC)."]}}